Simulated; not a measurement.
{"formula": "Ba2SrBi2", "space_group": "P-3m1", "property": "Bader charges", "method": {"name": "r²SCAN+rVV10, with Bader's analysis of the density", "program": "our DFT code", "known_error": "In our tests on over 100 crystals, our DFT code's and VASP's mean charges of an element differed by 0.01 e in the median, and by about 0.3 e at most, in perchlorates, where our DFT code's match a calculation with all the electrons."}, "notes": ["A Bader charge is not an oxidation state: in a salt it's usually smaller, and in an alloy it also counts how the atoms share the space.", "Our own script averages the atoms' charges, and gives any maximum of the density on a bond between two like atoms of a non-metal or metalloid to those atoms.", "The values leave out spin–orbit coupling.", "The remaining notes are on the crystal's structure and ground state.", "The ground state's two gaps alone don't show whether spin–orbit coupling has inverted the bands.", "Without spin–orbit coupling, the gap in r²SCAN+rVV10 of a compound of Pb, Bi or Po can be far wider than the real one, as it is in PbTe and Bi₂Te₃.", "With spin–orbit coupling a gap in r²SCAN+rVV10 is usually too narrow, unless the bands are inverted, so it needn't be nearer the real one than the gap without."], "caution": "The crystal's structure or ground state is in some doubt; see the notes after the results.", "structure": {"cell": {"a": 5.858, "c": 7.435}, "sites": [["Ba", "2d", "1/3", "2/3", 0.3042], ["Sr", "1a", 0, 0, 0], ["Bi", "2d", "1/3", "2/3", 0.796]], "relaxed_in": "r²SCAN+rVV10", "starting_structure": "a guess, made by putting other elements into another crystal's structure, and relaxing or resizing it with learned potentials"}, "values": {"mean_charges_e": {"Ba": 1.21, "Sr": 1.37, "Bi": -1.9}, "mean_basin_volumes_Å3": {"Ba": 33.2, "Sr": 24.9, "Bi": 64.7}}, "ground_state": {"method": "r²SCAN+rVV10", "program": "our DFT code", "energy_above_hull_meV_per_atom": 49, "magnetic_order": "none"}, "notes_on_the_results": {"notes": ["The remaining notes are on the crystal's structure and ground state.", "Another structure of this formula, one from Alexandria in space group Cmc2_1, lies 14 meV per atom below the crystal."]}, "run_times": {"this_property": ["Our DFT code, r²SCAN+rVV10 single point with Bader charges (5 atoms, 240 k-points): 13 s on 4 vCPUs (AMD EPYC)."]}}